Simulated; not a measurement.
{"material": "Fm-3m LaSe(100) on P3₁12 V₆C₅(0001)", "family": "joints between two conductors", "design": {"substrate": "V6C5", "film": "LaSe", "fit": 1}, "method": "One abrupt interface between two stoichiometric slabs in vacuum, at 0 K, with the film strained to the substrate. Indices are on the axes of each space group's standard setting. Each crystal was relaxed beforehand in r²SCAN+rVV10 in VASP. The learned potential PET-MAD ranked its faces and endings, and with D3 chose the arrangement, and but for magnetic metals and some other magnets set the film's thinning and inner displacements and each slab's far face, which DFT holds as they are. r²SCAN+rVV10 in our DFT code (PAW, 480 eV, dipole correction) relaxed up to 6 Å on each side of the interface, and the same atoms of each slab alone, for up to three pairs of endings. The values are those of the pair with the highest work of separation less the cost of its two cuts, which is the potential's less what the bare slabs gain in DFT.", "check_against_measurements": {"summary": "The works were compared with published values for 30 pairs. The 6 pairs of solid elements, whose values rest on estimated surface energies, were 0.27 J/m² off (root mean square), but the 24 of a metal on a carbide, nitride or boride, mostly measured as liquid drops and then raised by 28% (the median by which the solid metals' calculated surface energies exceed their liquids' measured surface tensions), were 1.3 J/m² too high on average, and their differences hardly beat predicting none (1.15 against 1.26 J/m²). The work functions of 41 faces, nearly all of elements, were 0.31 eV off, and 0.11 eV too low on average. Works between other compounds, and the distance, are unchecked. About a fifth of the library was added after this comparison: most of its magnets, ordered alloys and semimetals, every crystal of over 24 atoms, and those with Pr, Nd or a noble gas.", "properties": {"work of separation": {"bar": "missed, with an error in a change of 1.18 J/m², against a bar of 0.45 and 1.44 for predicting no change", "least_change_taken_as_resolved": "1.45 J/m²"}, "contact potential": {"bar": "missed, with an error in a change of 0.41 eV, against a bar of 0.30 and 0.82 for predicting no change", "least_change_taken_as_resolved": "0.45 eV"}}}, "warnings": ["Only those faces of V₆C₅ that have small cells were tried, so it may have one of lower energy.", "Nothing tests how far the two crystals would react in time, or whether this interface could be grown. Other faces, endings or oxygen contents can give very different values."], "substrate": {"formula": "V6C5", "space_group": "P3_112", "lattice_lengths_A": [5.075, 5.075, 14.283], "face": "(0001)", "cells_in_the_ending": 1, "outer_planes_before_relaxing": "C, V₃ at 1.2 Å, C₃ at 2.4 Å (the cut goes through a plane of C₂, and leaves it partly filled, with C)", "on_the_relaxed_bare_face": "each element's outermost atom lies at a depth of 0.0 Å for C and 1.1 Å for V", "bare_work_function_eV": 5.49}, "film": {"formula": "LaSe", "space_group": "Fm-3m", "lattice_lengths_A": [6.083, 6.083, 6.083], "face": "(100)", "cells_in_the_ending": 1, "outer_planes_before_relaxing": "LaSe, LaSe at 3.0 Å", "on_the_relaxed_bare_face": "each element's outermost atom lies at a depth of 0.0 Å for Se and 0.3 Å for La", "note": "The lattice lengths are the unstrained crystal's, and the bare levels the strained film's.", "bare_work_function_eV": 2.3}, "fit": "6 cells of LaSe(100) on 5 of V₆C₅(0001), with [01-1] along [1-100], in 111.5 Å² and 213 atoms; the film is strained by +2.2% and −1.7% in the plane and +0.1% along its normal", "values": {"work_of_separation_J_per_m2": 2.15, "shortest_distance_across_A": 2.36, "contact_potential_eV": -3.19}, "standard_errors": {}, "definitions": {"work_of_separation_J_per_m2": "The energy to part the interface into two relaxed slabs, with the film still strained.", "shortest_distance_across_A": "The shortest distance between an atom of the substrate and one of the film.", "contact_potential_eV": "The film's work function less the substrate's, on the bare faces that join."}, "search": ["the learned potential PET-MAD, with D3's dispersion, relaxed 32 placings, and has a work of separation of 2.13 J/m² for this one", "V₆C₅ ends, before relaxing and in one cell of its face, in C, V₃ at 1.2 Å, C₃ at 2.4 Å (the cut goes through a plane of C₂, and leaves it partly filled, with C)", "LaSe ends, before relaxing and in one cell of its face, in LaSe, LaSe at 3.0 Å"], "other_endings": [], "bonding": "shortest distance across 2.36 Å (La–C, the film's atom first); contacts within 1.17 times their covalent radii and 0.7 Å of both atoms' shortest: La–C 6.3 per nm² at 2.36–3.08 Å, La–V 0.9 per nm² at 3.08 Å", "structure": {"cell_A": [[0.0, 8.789, 0.0], [-12.687, -4.395, 0.0], [0.0, 0.0, 40.32]], "symbols": "C V V V C C C V V V C C V V V C C C V V V C C V V V C C C V V V C C V V V C C C V V V C C V V V C C C V V V C C V V V C C C V V V C C V V V C C C V V V C C V V V C C C V V V C C V V V C C C V V V C C V V V C C C V V V C C V V V C C C V V V C C V V V C C C V V V C C V V V C C C V V V C C V V V C C C V V V C C V V V C C C V V V C La Se La Se La Se La Se La Se La Se La Se La Se La Se La Se La Se La Se La Se La Se La Se La Se La Se La Se La Se La Se La Se La Se La Se La Se", "substrate_atoms": 165, "positions_from_the_learned_potential_A": [[-8.47, 1.01, 7.26], [-6.91, 0.99, 8.36], [-11.77, 4.04, 8.36], [-9.25, 2.35, 8.46], [-10.15, 3.91, 9.46], [-7.61, 2.45, 9.47], [-10.15, 0.99, 9.47], [-11.1, 2.45, 10.62], [-8.4, 4.01, 10.62], [-8.4, 0.87, 10.71], [-6.76, 0.97, 11.86], [-11.83, 3.9, 11.86], [-7.48, 2.44, 13.07], [-10.22, 0.86, 13.08], [-10.21, 4.01, 13.15], [-10.97, 2.45, 14.25], [-8.46, 0.98, 14.25], [-8.48, 3.9, 14.25], [-9.24, 2.34, 15.34], [-11.97, 3.9, 15.41], [-6.7, 1.09, 15.42], [-7.61, 2.44, 16.63], [-10.14, 0.99, 16.62], [-8.51, 1.08, 17.86], [-8.33, 3.9, 17.81], [-11.05, 2.35, 17.86], [-9.31, 2.44, 19.02], [-6.78, 0.99, 19.03], [-11.86, 3.91, 19.02], [-10.07, 3.91, 19.99], [-10.22, 0.86, 20.11], [-7.71, 2.54, 20.19], [-8.6, 3.91, 21.3], [-3.4, 1.01, 7.26], [-1.83, 0.99, 8.36], [-6.7, 4.04, 8.36], [-4.17, 2.35, 8.46], [-5.07, 3.91, 9.46], [-2.54, 2.45, 9.47], [-5.08, 0.99, 9.47], [-6.03, 2.45, 10.62], [-3.33, 4.01, 10.62], [-3.32, 0.87, 10.71], [-1.68, 0.97, 11.86], [-6.76, 3.9, 11.86], [-2.4, 2.44, 13.07], [-5.14, 0.86, 13.08], [-5.14, 4.01, 13.15], [-5.9, 2.45, 14.25], [-3.38, 0.98, 14.25], [-3.4, 3.9, 14.25], [-4.17, 2.34, 15.34], [-6.9, 3.9, 15.41], [-1.62, 1.09, 15.42], [-2.55, 2.43, 16.63], [-5.07, 0.99, 16.63], [-3.45, 1.06, 17.87], [-3.27, 3.9, 17.79], [-5.98, 2.35, 17.88], [-4.23, 2.43, 19.03], [-1.7, 0.97, 19.03], [-6.78, 3.91, 19.08], [-4.97, 3.91, 20.0], [-5.16, 0.87, 20.14], [-2.61, 2.55, 20.16], [-3.31, 3.91, 21.34], [-5.93, 5.41, 7.26], [-4.37, 5.39, 8.36], [-9.24, -0.35, 8.36], [-6.71, -2.04, 8.46], [-7.61, -0.48, 9.46], [-5.08, 6.85, 9.47], [-7.61, 5.38, 9.47], [-8.57, -1.95, 10.62], [-5.87, -0.39, 10.62], [-5.86, 5.27, 10.71], [-4.22, 5.36, 11.86], [-9.3, -0.5, 11.86], [-4.94, 6.84, 13.07], [-7.68, 5.26, 13.08], [-7.67, -0.38, 13.15], [-8.44, -1.94, 14.25], [-5.92, 5.37, 14.25], [-5.94, -0.5, 14.25], [-6.71, -2.06, 15.34], [-9.44, -0.49, 15.41], [-4.16, 5.49, 15.42], [-5.08, 6.83, 16.63], [-7.6, 5.38, 16.63], [-5.98, 5.46, 17.87], [-5.81, -0.49, 17.8], [-8.51, -2.05, 17.87], [-6.78, -1.96, 19.02], [-4.23, 5.39, 19.03], [-9.33, -0.49, 19.0], [-7.53, -0.49, 20.01], [-7.7, 5.27, 20.19], [-5.17, 6.94, 20.14], [-6.05, -0.5, 21.32], [-11.01, -3.38, 7.26], [-9.45, 5.39, 8.36], [-1.62, 4.04, 8.36], [-11.79, -2.04, 8.46], [-12.69, -0.48, 9.46], [-10.15, -1.94, 9.47], [-0.0, 0.99, 9.47], [-0.96, 2.45, 10.62], [-10.94, -0.39, 10.62], [-10.93, -3.52, 10.71], [-9.29, 5.36, 11.86], [-1.69, 3.9, 11.86], [-10.01, -1.95, 13.07], [-0.07, 0.86, 13.08], [-0.06, 4.01, 13.15], [-0.82, 2.45, 14.25], [-10.99, -3.42, 14.25], [-11.01, -0.5, 14.25], [-11.78, -2.06, 15.34], [-1.82, 3.9, 15.41], [-9.23, 5.49, 15.42], [-10.15, -1.96, 16.62], [-12.68, -3.4, 16.62], [-11.06, -3.33, 17.85], [-10.89, -0.49, 17.77], [-0.91, 2.34, 17.86], [-11.85, -1.96, 18.98], [-9.3, 5.38, 19.02], [-1.71, 3.91, 19.01], [-12.58, -0.49, 19.97], [-0.08, 0.88, 20.12], [-10.23, -1.83, 20.11], [-11.08, -0.49, 21.33], [-0.86, 5.41, 7.26], [-11.98, 0.99, 8.36], [-4.16, -0.35, 8.36], [-1.64, 6.75, 8.46], [-2.54, -0.48, 9.46], [-0.0, 6.85, 9.47], [-2.54, 5.38, 9.47], [-3.49, 6.84, 10.62], [-0.79, 8.4, 10.62], [-0.78, 5.27, 10.71], [-11.83, 0.97, 11.86], [-4.22, -0.5, 11.86], [-12.55, 2.44, 13.07], [-2.61, 5.26, 13.08], [-2.6, -0.38, 13.15], [-3.36, 6.85, 14.25], [-0.85, 5.37, 14.25], [-0.86, 8.29, 14.25], [-1.63, 6.73, 15.34], [-4.36, -0.49, 15.41], [-11.77, 1.09, 15.42], [-0.01, 6.83, 16.63], [-2.53, 5.39, 16.63], [-0.91, 5.47, 17.85], [-0.74, 8.3, 17.79], [-3.44, 6.75, 17.88], [-1.71, 6.85, 19.02], [-11.85, 0.99, 18.99], [-4.25, -0.49, 19.05], [-2.45, -0.48, 20.06], [-2.6, 5.26, 20.16], [-0.09, 6.93, 20.12], [-0.86, 8.3, 21.28], [-2.75, 1.71, 32.77], [-0.63, 8.3, 33.06], [-0.63, 8.3, 29.9], [-2.75, 1.71, 29.87], [-2.74, 1.73, 26.88], [-0.63, 8.3, 26.82], [-0.66, 8.3, 23.61], [-2.73, 1.74, 23.92], [-2.75, 6.11, 32.77], [-0.63, 3.91, 33.06], [-0.63, 3.91, 29.9], [-2.75, 6.11, 29.87], [-2.75, 6.09, 26.88], [-0.63, 3.91, 26.77], [-0.62, 3.91, 23.0], [-2.73, 6.08, 23.91], [-6.98, 1.71, 32.77], [-4.86, -0.49, 33.06], [-4.86, -0.49, 29.9], [-6.97, 1.71, 29.87], [-6.98, 1.71, 26.87], [-4.86, -0.49, 26.76], [-4.85, -0.48, 23.39], [-6.98, 1.72, 23.9], [-6.98, 6.11, 32.77], [-4.86, 3.91, 33.06], [-4.86, 3.91, 29.9], [-6.97, 6.11, 29.87], [-6.98, 6.11, 26.87], [-4.86, 3.91, 26.76], [-4.82, 3.91, 23.17], [-6.99, 6.1, 23.9], [-11.2, 1.71, 32.77], [-9.09, -0.49, 33.06], [-9.09, -0.49, 29.9], [-11.2, 1.71, 29.87], [-11.21, 1.69, 26.88], [-9.09, -0.49, 26.76], [-9.1, -0.49, 23.04], [-11.21, 1.7, 23.9], [-11.2, -2.68, 32.77], [-9.09, 3.91, 33.06], [-9.09, 3.91, 29.9], [-11.2, -2.68, 29.87], [-11.21, -2.66, 26.88], [-9.09, 3.91, 26.81], [-9.09, 3.91, 23.6], [-11.22, -2.68, 23.91]], "relaxed_positions_A": [[-8.47, 1.01, 7.26], [-6.91, 0.99, 8.36], [-11.77, 4.04, 8.36], [-9.25, 2.35, 8.46], [-10.15, 3.91, 9.46], [-7.61, 2.45, 9.47], [-10.15, 0.99, 9.47], [-11.1, 2.45, 10.62], [-8.4, 4.01, 10.62], [-8.4, 0.87, 10.71], [-6.76, 0.97, 11.86], [-11.83, 3.9, 11.86], [-7.48, 2.44, 13.07], [-10.22, 0.86, 13.08], [-10.21, 4.01, 13.15], [-10.97, 2.45, 14.25], [-8.46, 0.98, 14.25], [-8.48, 3.9, 14.25], [-9.24, 2.34, 15.34], [-11.97, 3.9, 15.41], [-6.7, 1.09, 15.42], [-7.61, 2.45, 16.63], [-10.14, 0.99, 16.63], [-8.52, 1.09, 17.87], [-8.32, 3.91, 17.85], [-11.06, 2.35, 17.87], [-9.31, 2.45, 19.03], [-6.78, 0.98, 19.03], [-11.84, 3.91, 19.03], [-10.07, 3.91, 20.02], [-10.22, 0.88, 20.13], [-7.69, 2.52, 20.18], [-8.51, 3.91, 21.28], [-3.4, 1.01, 7.26], [-1.83, 0.99, 8.36], [-6.7, 4.04, 8.36], [-4.17, 2.35, 8.46], [-5.07, 3.91, 9.46], [-2.54, 2.45, 9.47], [-5.08, 0.99, 9.47], [-6.03, 2.45, 10.62], [-3.33, 4.01, 10.62], [-3.32, 0.87, 10.71], [-1.68, 0.97, 11.86], [-6.76, 3.9, 11.86], [-2.4, 2.44, 13.07], [-5.14, 0.86, 13.08], [-5.14, 4.01, 13.15], [-5.9, 2.45, 14.25], [-3.38, 0.98, 14.25], [-3.4, 3.9, 14.25], [-4.17, 2.34, 15.34], [-6.9, 3.9, 15.41], [-1.62, 1.09, 15.42], [-2.54, 2.45, 16.63], [-5.07, 0.99, 16.63], [-3.45, 1.08, 17.87], [-3.26, 3.91, 17.83], [-5.99, 2.34, 17.88], [-4.23, 2.44, 19.02], [-1.7, 0.97, 19.03], [-6.75, 3.91, 19.06], [-4.96, 3.91, 20.01], [-5.15, 0.89, 20.14], [-2.59, 2.53, 20.16], [-3.24, 3.91, 21.36], [-5.93, 5.41, 7.26], [-4.37, 5.39, 8.36], [-9.24, -0.35, 8.36], [-6.71, -2.04, 8.46], [-7.61, -0.48, 9.46], [-5.08, 6.85, 9.47], [-7.61, 5.38, 9.47], [-8.57, -1.95, 10.62], [-5.87, -0.39, 10.62], [-5.86, 5.27, 10.71], [-4.22, 5.36, 11.86], [-9.3, -0.5, 11.86], [-4.94, 6.84, 13.07], [-7.68, 5.26, 13.08], [-7.67, -0.38, 13.15], [-8.44, -1.94, 14.25], [-5.92, 5.37, 14.25], [-5.94, -0.5, 14.25], [-6.71, -2.06, 15.34], [-9.44, -0.49, 15.41], [-4.16, 5.49, 15.42], [-5.08, 6.84, 16.63], [-7.61, 5.38, 16.63], [-5.99, 5.48, 17.87], [-5.8, -0.49, 17.83], [-8.52, -2.06, 17.88], [-6.78, -1.95, 19.03], [-4.23, 5.38, 19.03], [-9.32, -0.48, 19.01], [-7.54, -0.49, 20.03], [-7.68, 5.29, 20.19], [-5.15, 6.93, 20.14], [-5.97, -0.48, 21.3], [-11.01, -3.38, 7.26], [-9.45, 5.39, 8.36], [-1.62, 4.04, 8.36], [-11.79, -2.04, 8.46], [-12.69, -0.48, 9.46], [-10.15, -1.94, 9.47], [-0.0, 0.99, 9.47], [-0.96, 2.45, 10.62], [-10.94, -0.39, 10.62], [-10.93, -3.52, 10.71], [-9.29, 5.36, 11.86], [-1.69, 3.9, 11.86], [-10.01, -1.95, 13.07], [-0.07, 0.86, 13.08], [-0.06, 4.01, 13.15], [-0.82, 2.45, 14.25], [-10.99, -3.42, 14.25], [-11.01, -0.5, 14.25], [-11.78, -2.06, 15.34], [-1.82, 3.9, 15.41], [-9.23, 5.49, 15.42], [-10.15, -1.95, 16.63], [-12.68, -3.41, 16.62], [-11.06, -3.32, 17.86], [-10.87, -0.49, 17.82], [-0.91, 2.33, 17.87], [-11.85, -1.95, 19.0], [-9.31, 5.37, 19.03], [-1.69, 3.91, 19.01], [-12.59, -0.48, 19.99], [-0.07, 0.9, 20.14], [-10.22, -1.86, 20.13], [-11.03, -0.48, 21.35], [-0.86, 5.41, 7.26], [-11.98, 0.99, 8.36], [-4.16, -0.35, 8.36], [-1.64, 6.75, 8.46], [-2.54, -0.48, 9.46], [-0.0, 6.85, 9.47], [-2.54, 5.38, 9.47], [-3.49, 6.84, 10.62], [-0.79, 8.4, 10.62], [-0.78, 5.27, 10.71], [-11.83, 0.97, 11.86], [-4.22, -0.5, 11.86], [-12.55, 2.44, 13.07], [-2.61, 5.26, 13.08], [-2.6, -0.38, 13.15], [-3.36, 6.85, 14.25], [-0.85, 5.37, 14.25], [-0.86, 8.29, 14.25], [-1.63, 6.73, 15.34], [-4.36, -0.49, 15.41], [-11.77, 1.09, 15.42], [-0.0, 6.84, 16.62], [-2.54, 5.38, 16.63], [-0.92, 5.49, 17.86], [-0.72, 8.3, 17.83], [-3.44, 6.74, 17.88], [-1.7, 6.85, 19.03], [-11.85, 0.99, 19.0], [-4.24, -0.48, 19.03], [-2.46, -0.48, 20.04], [-2.58, 5.28, 20.17], [-0.08, 6.92, 20.14], [-0.86, 8.3, 21.26], [-2.75, 1.71, 32.79], [-0.64, 8.31, 33.08], [-0.64, 8.3, 29.93], [-2.75, 1.71, 29.89], [-2.76, 1.73, 26.92], [-0.64, 8.3, 26.83], [-0.64, 8.3, 23.61], [-2.72, 1.72, 23.96], [-2.75, 6.11, 32.79], [-0.64, 3.91, 33.08], [-0.64, 3.91, 29.93], [-2.75, 6.11, 29.89], [-2.76, 6.09, 26.92], [-0.64, 3.91, 26.78], [-0.63, 3.91, 22.98], [-2.72, 6.1, 23.96], [-6.98, 1.71, 32.79], [-4.87, -0.48, 33.08], [-4.87, -0.48, 29.93], [-6.98, 1.71, 29.89], [-6.98, 1.71, 26.9], [-4.86, -0.48, 26.77], [-4.84, -0.49, 23.42], [-6.99, 1.72, 23.93], [-6.98, 6.11, 32.79], [-4.87, 3.91, 33.08], [-4.87, 3.91, 29.93], [-6.98, 6.11, 29.89], [-6.98, 6.11, 26.9], [-4.88, 3.91, 26.76], [-4.82, 3.91, 23.24], [-6.99, 6.1, 23.93], [-11.21, 1.71, 32.79], [-9.1, -0.48, 33.08], [-9.1, -0.48, 29.93], [-11.21, 1.71, 29.89], [-11.22, 1.69, 26.92], [-9.09, -0.48, 26.76], [-9.13, -0.49, 23.07], [-11.23, 1.71, 23.94], [-11.21, -2.68, 32.79], [-9.1, 3.91, 33.08], [-9.1, 3.91, 29.93], [-11.21, -2.68, 29.89], [-11.21, -2.66, 26.92], [-9.11, 3.91, 26.81], [-9.1, 3.91, 23.57], [-11.23, -2.67, 23.94]], "largest_force_eV_per_A": 0.029}, "run_times": ["structure search with the learned potential PET-MAD and D3 (213 atoms): 208 s on 16 vCPUs (Intel Xeon).", "r²SCAN+rVV10 relaxation of a slab in our DFT code, 3 runs (48 to 213 atoms): 30 to 793 s each on 16 vCPUs (AMD EPYC).", "r²SCAN+rVV10 single point of a slab in our DFT code (213 atoms): 360 s on 60 vCPUs (AMD EPYC).", "r²SCAN+rVV10 single point of a slab in our DFT code, 2 runs (48 to 165 atoms): 31 to 250 s each on 16 vCPUs (AMD EPYC)."]}